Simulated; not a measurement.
{"formula": "La2Mn2O3Se2", "space_group": "I4/mmm", "property": "orbital make-up of the electronic states", "method": {"name": "r²SCAN, with Löwdin's projections of the states", "program": "our DFT code", "known_error": "In our tests on 61 crystals, our DFT code and VASP agreed within 0.05 eV on a centre and 1 point on a share nine times in ten, but another choice of orbitals often changes a share by 10 to 60% of itself, and typically moves a centre by 0.1 eV, or by 0.3 for an early metal's d and 0.7 for a metal's p."}, "notes": ["Our DFT code projects the states on free atoms' orbitals, made orthogonal by Löwdin's method, and our own script averages over energy, so counts and shares are approximate.", "A shell's centre is the mean energy of the middle 80% of its filled states, over all its element's atoms, and its marks are the means around their 10% and 90% points. Its count includes its share of the bonds, so a formally empty shell has one too.", "What a shell has below the lowest energy that is counted, as in the 2s bands of N, O and F, is left out, so its count can be short.", "Energies are from the valence-band top, and states are counted down to −12 eV. A shell may have gaps between its marks, so its centre is a mean and needn't be a level. Weight in a distant band can pull a mark far out, and the centre too.", "The shares of the highest filled and the lowest empty state are means over any states that are degenerate with them. Those within 0.3 eV can differ, since a flatter band nearby can outweigh that state.", "The rest of the states lies in shells that aren't named, such as most elements' outer s, or in no orbital, as between the atoms. Most metals' empty p shells aren't projected on, so their neighbours' counts and shares take in part of that weight.", "The d shell of La is wide enough to take in part of the neighbours' states, so its weight in the filled states can be too high.", "The f shell of La is empty in the free atom, so its count is mixed in from other states, and its weight in the filled states depends much on the projection.", "r²SCAN puts the empty f levels of La too low, so their share of the lowest empty states can be too high.", "These states are calculated without spin–orbit coupling, which would split Se 4p.", "The remaining notes are on the crystal's structure and ground state.", "r²SCAN can choose the wrong magnetic order, or give one to a crystal that really has none."], "caution": "The crystal's structure or ground state is in some doubt; see the notes after the results.", "structure": {"cell": {"a": 4.11, "c": 19.157}, "sites": [["La", "4e", 0, 0, 0.1867], ["Mn", "4c", 0, 0.5, 0], ["O", "2a", 0, 0, 0], ["O", "4d", 0, 0.5, 0.25], ["Se", "4e", 0, 0, 0.4011]], "relaxed_in": "r²SCAN", "starting_structure": "a calculated one from the Materials Project"}, "values": {"filled_shells": {"La 5d": {"electrons_per_atom": 1.2, "centre_eV": -3.95, "lower_mark_eV": -4.8, "upper_mark_eV": -2.4}, "La 4f": {"electrons_per_atom": 0.2, "centre_eV": -3.1, "lower_mark_eV": -4.2, "upper_mark_eV": -1.6}, "Mn 3d": {"electrons_per_atom": 5.3, "centre_eV": -3.15, "lower_mark_eV": -5.2, "upper_mark_eV": -1.2}, "O 2p": {"electrons_per_atom": 4.9, "centre_eV": -3.94, "lower_mark_eV": -5.9, "upper_mark_eV": -2.3}, "Se 4p": {"electrons_per_atom": 4.9, "centre_eV": -3.03, "lower_mark_eV": -5.0, "upper_mark_eV": -1.2}}, "shares_within_0.3_eV_of_the_valence_band_top_percent": {"Mn 3d": 43, "Se 4p": 26, "O 2p": 18, "La 5d": 5, "La 4f": 1, "the rest": 7}, "shares_within_0.3_eV_of_the_conduction_band_bottom_percent": {"Mn 3d": 66, "La 5d": 10, "La 4f": 6, "Se 4p": 2, "O 2p": 1, "the rest": 15}, "shares_of_the_highest_filled_state_percent": {"Mn 3d": 40, "Se 4p": 27, "O 2p": 19, "La 5d": 6, "La 4f": 2, "the rest": 7}, "shares_of_the_lowest_empty_state_percent": {"Mn 3d": 56, "La 5d": 17, "La 4f": 8, "Se 4p": 1, "the rest": 19}}, "ground_state": {"method": "r²SCAN", "program": "our DFT code", "energy_above_hull_meV_per_atom": 0, "magnetic_order": "antiferromagnetic"}, "notes_on_the_results": {"notes": ["The remaining notes are on the crystal's structure and ground state.", "Without a U, the gap in r²SCAN of a compound with moments on an open d shell can be several times too narrow."]}, "run_times": {"this_property": ["Our DFT code, r²SCAN single point with density of states (18 atoms, 108 k-points, 588-point k-mesh for the density of states, spin-polarised): 28 s on 16 vCPUs (AMD EPYC)."]}}